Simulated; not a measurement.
{"formula": "NaP15", "space_group": "P-1", "property": "point defect", "of": {"defect": "S on P's site", "site": ["P", "2i", 0.1073, 0.9133, 0.3515]}, "method": {"name": "HSE06 supercell at one k-point, with the atoms held where r²SCAN+rVV10 left them after a search in PBEsol, and corrected for its size", "program": "VASP 6.6.1, with our DFT code for the band gap and the permittivities, and pydefect 0.10.1 for the correction"}, "notes": ["Only the nearest neighbours are listed, so longer bonds may be left out.", "The remaining notes are on the crystal's structure and ground state.", "The gap in r²SCAN+rVV10 is typically 20 to 30% too narrow, by our tests."], "caution": "Some of these results are doubtful; see the notes after them.", "values": {"host_band_gap_eV": 2.04, "stable_charges": [1, 0, -1], "transition_levels": [{"charges": "+1/0", "above_valence_band_eV": 1.75, "below_conduction_band_eV": 0.29}, {"charges": "0/-1", "above_valence_band_eV": 1.76, "below_conduction_band_eV": 0.28}]}, "structure": {"cell": {"a": 6.965, "b": 9.101, "c": 11.546, "alpha": 92.58, "beta": 100.03, "gamma": 106.96}, "sites": [["Na", "2i", 0.2109, 0.2113, 0.4985], ["P", "2i", 0.0122, 0.3392, 0.9037], ["P", "2i", 0.0221, 0.4446, 0.3361], ["P", "2i", 0.0193, 0.9013, 0.1614], ["P", "2i", 0.1073, 0.9133, 0.3515], ["P", "2i", 0.1054, 0.758, 0.7959], ["P", "2i", 0.2147, 0.5945, 0.2312], ["P", "2i", 0.2582, 0.4796, 0.6703], ["P", "2i", 0.2859, 0.8635, 0.6662], ["P", "2i", 0.3074, 0.9883, 0.0942], ["P", "2i", 0.3119, 0.4533, 0.8631], ["P", "2i", 0.3382, 0.6885, 0.9326], ["P", "2i", 0.3487, 0.8082, 0.3556], ["P", "2i", 0.3765, 0.2377, 0.1354], ["P", "2i", 0.4656, 0.0804, 0.7726], ["P", "2i", 0.4937, 0.7152, 0.6716]], "relaxed_in": "r²SCAN+rVV10", "starting_structure": "a calculated one from the Materials Project"}, "ground_state": {"method": "r²SCAN+rVV10", "program": "our DFT code", "energy_above_hull_meV_per_atom": 0, "magnetic_order": "none"}, "notes_on_the_results": {"notes": ["Charges from +1 to −1 were calculated, in a supercell of 64 atoms whose images lie 9.7 Å apart. There, at one mean-value k-point, away from Γ, VASP relaxed twelve defect structures with PBEsol, and then, with r²SCAN+rVV10, the best at each charge that the defect held. A relaxation stops, often at its first step in the second functional, once it is predicted to gain under 4 meV more in the first or 8 meV in the second, and that gain is counted. One that runs out of steps may have up to 50 meV left. The size correction (after Kumagai and Oba) uses a static permittivity of 7.7 to 11.4 by axis. Of three sites it is on the one that is lowest at a charge of +1, by 1.03 and 1.21 eV in PBEsol. Its other charges were started only there, and on another site its levels may differ. Of the 15 sites that P has, only three were calculated.", "VASP then ran HSE06 on three of the defect's structures and on the perfect cell, with the atoms held. Those are the states that were stable in r²SCAN or might become so, and the hybrid hasn't tested any other charge. The valence-band top is the perfect cell's highest level, moved by r²SCAN's step from its k-point to the true top, and the gap of 2.0 eV is HSE06's by our DFT code.", "As the Fermi level rises through the gap, the defect's charge goes from +1 to 0, then −1. (+1/0) lies 1.75 eV above the valence-band top and 0.29 eV below the conduction-band bottom. (0/−1) lies 1.76 eV above the valence-band top and 0.28 eV below the conduction-band bottom.", "Counting from the valence-band top, the study from r²SCAN+rVV10's energies, in the same gap, has (+1/0) at 1.52 eV; (0/−1) at 1.71 eV.", "At a charge of +1, it has 2 P at 2.13 Å, where P had 2 P at 2.16 Å. At a charge of 0, with one unpaired electron and 78% of the atoms' spin on one P and one S, it has 1 P at 2.07 Å, where P had 2 P at 2.16 Å (of which 1 P is now 2.68 Å away). At a charge of −1, it has 1 P at 2.06 Å, where P had 2 P at 2.16 Å (of which 1 P is now 3.24 Å away), and lies 0.7 Å off the site.", "The charge 0 is stable by only 0.01 eV, which is within this method's error, so it may not be stable at all."], "on_the_method": {"known_error": "Twenty donors' levels were 0.13 eV from measured ones on average, but the eight deeper than 0.1 eV were 0.3 off and the worst 1.2."}}, "run_times": {"this_property": ["Our DFT code, r²SCAN single point, 2 runs (32 atoms): 8 s (18 k-points) and 24 s (72 k-points) on 16 vCPUs (AMD EPYC).", "Our DFT code, r²SCAN single point with band energies, 3 runs (32 atoms, 18 k-points): from 15 s (bands at 30 k-points) to 31 s (bands at 96 k-points) on 16 vCPUs (AMD EPYC), summing to 71 s.", "Our DFT code, HSE06 single point with band energies (32 atoms, 18 k-points, bands at 5 k-points): 4.5 min on 32 vCPUs (Intel Xeon).", "Our DFT code, r²SCAN single point with band energies (32 atoms, 30 k-points, bands at 4 k-points): 16 s on 16 vCPUs (Intel Xeon).", "Our DFT code, r²SCAN DFPT Γ-point phonons, permittivity and Born charges with their ground state (32 atoms, 24 k-points, further k-points of its own for the field's response): 4.3 min on 16 vCPUs (Intel Xeon).", "pydefect, finite-size charge corrections, 13 runs: 2 to 3 s each on 4 vCPUs (AMD EPYC), summing to 33 s.", "Its runs, timed or not, include those on the perfect crystal, and the semilocal search for the defect's structures."]}}